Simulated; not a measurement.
{"formula": "Au6Zn5", "space_group": "Immm", "property": "electric field gradients and quadrupole couplings", "method": {"name": "r²SCAN", "program": "dft", "known_error": "These runs use's own PAW data, which differ from the ground state's."}, "notes": ["The gradients are for atoms at rest. Vzz is the tensor's principal value of largest size. A coupling is the size of eQVzz/h, for the isotope's tabulated quadrupole moment Q (Stone, IAEA, INDC(NDS)-0833, 2021). A site's number counts its element's sites in the structure's order.", "Spin–orbit coupling is left out, which can move the gradients at and beside Au. In our tests it moved some heavy elements' by next to nothing, and Bi's in Bi₂Se₃ by over half."], "caution": "Some of these results are doubtful; see the notes after them.", "structure": {"cell": {"a": 4.402, "b": 6.23, "c": 13.085}, "sites": [["Au", "4g", 0, 0.2624, 0], ["Au", "8l", 0, 0.2377, 0.343], ["Zn", "2b", 0, 0.5, 0.5], ["Zn", "4i", 0, 0, 0.1668], ["Zn", "4j", 0.5, 0, 0.3278]], "relaxed_in": "r²SCAN", "starting_structure": "a calculated one from the Alexandria database"}, "values": {"sites": {"Au1": {"Vzz_1e21_V_per_m2": -8.01, "asymmetry": 0.43, "Vzz_axis": "along c", "isotope": "197Au", "quadrupole_coupling_size_MHz": 106, "highest_NQR_line_MHz": 54.5}, "Au2": {"Vzz_1e21_V_per_m2": 7.65, "asymmetry": 0.26, "Vzz_axis": "towards a neighbouring Zn", "isotope": "197Au", "quadrupole_coupling_size_MHz": 101, "highest_NQR_line_MHz": 51.2}, "Zn1": {"Vzz_1e21_V_per_m2": 2.41, "asymmetry": 0.06, "isotope": "67Zn", "quadrupole_coupling_size_MHz": 7.11, "highest_NQR_line_MHz": 2.13}, "Zn2": {"Vzz_1e21_V_per_m2": -0.62, "asymmetry": 0.47, "isotope": "67Zn", "quadrupole_coupling_size_MHz": 1.84, "highest_NQR_line_MHz": 0.53}, "Zn3": {"Vzz_1e21_V_per_m2": -1.79, "asymmetry": 0.25, "isotope": "67Zn", "quadrupole_coupling_size_MHz": 5.27, "highest_NQR_line_MHz": 1.56}}}, "ground_state": {"method": "r²SCAN", "program": "dft", "energy_above_hull_meV_per_atom": 21, "magnetic_order": "none"}, "notes_on_the_results": {"notes": ["At Au1, a coarser mesh of k-points changes the gradient by 6%.", "At Au2, a coarser mesh of k-points changes the gradient by 10%.", "By Löwdin's projections in the DFT code, Au1's d orbitals hold 9.79 electrons, and dxy + dx²−y² − (dxz + dyz)/2 − dz² is +0.02, with z along the axis of Vzz; Au2's d orbitals hold 9.79 electrons, and dxy + dx²−y² − (dxz + dyz)/2 − dz² is −0.03, with z along the axis of Vzz. These counts move charge from anions to cations, so they compare only between sites with like neighbours, and to about 0.03 electron. A positive imbalance makes Vzz more positive, but uneven p orbitals, which aren't counted, often outweigh it.", "The gradient at Au1 and Au2 is less sure than the known error says. Those of linear gold(I) were 11 to 38% too small, and those of square-planar gold(III) up to 1.9 mm/s off, most of all where the measured one is near zero.", "At Zn1, Zn2 and Zn3, a coarser mesh of k-points may change the gradient by up to a quarter, or by 0.04 × 10²¹ V/m² where it is small."]}, "run_times": {"this_property": ["r²SCAN single point with electric field gradients (11 atoms, 1,080 k-points): 2.0 min on 4 vCPUs (Intel Xeon).", "r²SCAN single point with electric field gradients on a coarser k-mesh as a check (11 atoms, 480 k-points): 46 s on 4 vCPUs (Intel Xeon).", "r²SCAN single point (11 atoms, 480 k-points): 42 s on 4 vCPUs (AMD EPYC).", "Together these used 14 vCPU-minutes."]}}